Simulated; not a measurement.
{"material": "amorphous SiO₂/largely crystalline HfO₂ with an oxide layer of 75% La and 25% Li", "family": "dipole layers between amorphous silica and largely crystalline hafnia", "design": {"dopant": "La", "codopant": "Li", "share": 25}, "added_cations_1e14_per_cm2": {"La": 5.44, "Li": 1.81}, "method": "Learned potentials made this structure. NEP89 quenched the two films, and PET-MAD relaxed them, and then, with every mass set to 25 u, melted the middle of the stack at 5000 K, held it at 3200 K for 4.5 ps, cooled it to 1400 K in 9 ps and then to 100 K, and relaxed it. r²SCAN at 500 eV (PAW, Γ point, dipole correction) then relaxed it for up to 12 steps, towards 0.12 eV/Å. Atoms tagged 0 stayed where the potentials put them, and those tagged 2 moved as one body. The undoped stacks' and crystalline oxides' values were calculated beforehand in the DFT code, with the same PAW files. A threshold shift is the vacuum step of a blank, which is the same stack with a layer of HfO₂, less this stack's.", "check_against_measurements": "This method missed its check: for six elements, differences between mean shifts were 0.32 V off, where 0.25 was allowed and predicting no change gives 0.44. That supports a large change's direction, and not its size. The other quantities are unchecked. No measured shift was compared for Li.", "limits": "There is no silicon channel, gate metal or fixed charge, and the layer was put at the interface by hand. The potentials have no explicit long-range electrostatics. PET-MAD's energies favour large dipoles more than r²SCAN's do, so it probably exaggerates differences between layers. The slab's free faces can set its gap. The melt's height is fixed by an assumed volume for each oxide, which the added thickness mostly repeats.", "note": "This is one small glass. Its step scatters from glass to glass by 0.6 to 1.2 V, depending on the layer, so only the mean of many is a prediction. A state's shares are as the DFT code divides it among the atoms, and another division would give other shares.", "zero_of_the_shifts": "The blank only adds HfO₂ to HfO₂, which should shift nothing, yet its vacuum step lies 0.26 ± 0.05 V from that of the stack with no layer, for an unknown cause. So the zero of these shifts is unsure by about that much, and those from the blank were mostly more negative than the measured ones.", "threshold_shift_of_all_cells_V": {"mean": -0.738, "standard_error": 0.068, "cells": 127, "mean_from_the_stack_with_no_layer": -0.471}, "r2SCAN": {"vacuum_step_hafnia_less_silica_eV": -0.203, "slab_gap_eV": 4.019, "highest_filled_state_shares": {"O": 0.93, "Si": 0.0, "Hf": 0.03, "La": 0.04, "Li": 0.0}, "lowest_empty_state_shares": {"O": 0.69, "Si": 0.23, "Hf": 0.02, "La": 0.04, "Li": 0.03}, "threshold_shift_V": -1.621, "largest_force_left_eV_per_angstrom": 0.108, "dopants": {"La": {"effective_coordination_number": 4.92, "oxygen_bond_angstrom": 2.389, "share_of_its_oxygens_on_Si": 0.13, "share_of_its_oxygens_on_Hf": 0.83}, "Li": {"effective_coordination_number": 2.8, "oxygen_bond_angstrom": 1.985, "share_of_its_oxygens_on_Si": 0.5, "share_of_its_oxygens_on_Hf": 0.67}}, "Si_O_Si_bridges": 44, "oxygens_on_one_Si": 8, "O_O_bonds": 0}, "structure_from_the_learned_potentials": {"cell_angstrom": [10.5, 10.5, 29.0], "elements": "O Si O O O O O O Si Si O O O Si O O O Si O O Si O O O Si Si O Si Si Si Si O O O O O O Si Si O Si O Si O O O O O Si Si O O O Si O O O Si O O Si O Si O O Si Si O O O O O Hf O O O Hf O O O O O O O O O Hf O Hf O O O O O O O Hf O O O O O Hf O Hf O O O Hf O Hf Hf Hf O O O Hf O Hf Hf O O O Hf Hf O Hf O Hf O O Hf O O O Hf O Hf Hf Hf O Hf O O O O O La O O La O La O O La La O Li La Li O", "tags": "110000110001111101010001101100011000100010010101110001001001010101101000212111222211222212122122111221111212222212121111211221222122111112122111111111111111111111", "positions_angstrom": [[0.318, 4.293, 11.949], [0.786, 1.193, 9.327], [7.84, 9.416, 5.679], [8.157, 5.403, 7.468], [1.144, 0.239, 5.926], [3.814, 4.537, 5.666], [6.829, 8.641, 10.145], [6.827, 0.894, 9.709], [5.002, 1.686, 6.201], [2.759, 5.348, 6.629], [5.724, 2.92, 5.455], [5.318, 1.238, 12.616], [4.716, 10.116, 10.32], [4.82, 10.366, 12.002], [8.076, 4.587, 12.226], [6.583, 6.713, 12.054], [7.448, 3.324, 8.977], [9.463, 5.053, 11.485], [1.737, 1.59, 8.048], [1.89, 10.303, 14.409], [8.158, 5.497, 5.84], [0.932, 2.723, 5.728], [3.029, 6.828, 6.047], [9.246, 4.968, 9.871], [9.803, 8.167, 11.699], [9.995, 9.21, 8.731], [9.864, 8.452, 10.119], [1.488, 3.296, 11.4], [6.322, 9.556, 6.245], [4.019, 7.942, 6.663], [8.679, 4.283, 8.518], [5.015, 5.526, 10.064], [9.753, 6.578, 11.944], [1.177, 5.092, 6.528], [6.14, 9.698, 7.863], [0.122, 8.522, 5.683], [0.446, 8.891, 12.493], [4.744, 5.787, 8.525], [5.435, 4.437, 5.91], [9.903, 0.354, 8.781], [6.655, 5.232, 12.76], [5.652, 0.36, 5.584], [0.051, 3.935, 6.305], [5.336, 4.331, 12.247], [9.838, 3.474, 7.7], [5.066, 2.892, 10.064], [8.956, 8.503, 7.719], [3.365, 9.812, 12.475], [3.063, 9.152, 14.043], [6.216, 2.292, 9.098], [4.578, 7.365, 8.099], [5.369, 8.294, 5.831], [9.338, 4.465, 5.352], [6.901, 8.235, 11.729], [8.583, 6.984, 5.44], [2.973, 9.179, 6.572], [0.693, 2.61, 10.126], [1.333, 9.26, 6.529], [5.412, 1.902, 7.746], [2.891, 4.115, 11.021], [9.041, 8.372, 6.097], [5.937, 9.272, 12.506], [1.845, 1.586, 6.428], [8.356, 8.721, 12.253], [5.596, 4.886, 7.472], [4.5, 4.176, 10.86], [6.142, 9.939, 9.448], [3.397, 1.702, 6.018], [2.459, 7.709, 13.885], [3.217, 5.222, 8.211], [0.969, 8.95, 8.086], [6.674, 5.241, 5.211], [6.512, 7.754, 23.363], [6.55, 2.74, 19.521], [10.469, 6.016, 23.736], [1.619, 9.329, 16.931], [5.255, 9.791, 16.626], [7.089, 2.443, 14.785], [2.41, 9.512, 23.783], [5.215, 9.503, 23.732], [2.729, 4.256, 21.959], [0.01, 4.267, 21.773], [9.055, 9.499, 20.148], [8.613, 7.36, 15.411], [2.411, 6.006, 23.777], [7.985, 0.757, 21.972], [6.511, 0.755, 23.359], [7.657, 9.508, 23.789], [2.932, 6.254, 17.884], [0.016, 0.759, 21.776], [6.665, 5.437, 19.532], [10.461, 2.519, 23.727], [2.735, 0.757, 21.968], [3.918, 0.535, 18.069], [5.266, 7.749, 21.774], [7.988, 7.762, 21.978], [8.464, 8.96, 16.561], [6.619, 8.125, 17.182], [9.825, 9.924, 15.288], [5.258, 4.253, 21.766], [2.405, 2.511, 23.778], [1.858, 6.185, 16.317], [0.74, 0.454, 16.354], [1.014, 9.469, 19.863], [5.269, 0.965, 19.69], [0.018, 7.773, 21.783], [2.644, 4.276, 18.536], [7.982, 4.263, 21.966], [3.849, 6.006, 22.249], [7.652, 2.508, 23.778], [9.1, 6.012, 22.262], [1.261, 4.26, 23.356], [4.968, 4.286, 19.29], [5.264, 0.75, 21.771], [4.168, 9.642, 20.166], [5.214, 5.999, 23.728], [8.229, 4.202, 19.554], [8.24, 4.102, 17.602], [2.61, 9.595, 18.718], [10.321, 7.724, 19.637], [5.21, 2.507, 23.725], [4.849, 3.112, 17.484], [9.832, 1.089, 12.803], [1.267, 7.762, 23.366], [1.262, 0.76, 23.361], [7.106, 10.253, 15.73], [3.851, 9.507, 22.255], [7.657, 6.004, 23.787], [9.095, 2.512, 22.253], [9.282, 2.437, 20.072], [10.467, 9.52, 23.747], [3.846, 2.507, 22.248], [3.925, 2.481, 20.033], [1.955, 2.102, 16.115], [9.276, 5.946, 20.103], [1.062, 0.375, 12.565], [3.909, 8.241, 17.885], [6.507, 4.256, 23.354], [10.169, 0.601, 19.574], [9.104, 9.512, 22.267], [2.736, 7.759, 21.971], [2.948, 2.423, 17.782], [9.481, 0.553, 17.609], [1.556, 6.881, 19.214], [6.395, 5.217, 14.322], [1.983, 2.207, 12.468], [1.437, 0.192, 10.437], [7.806, 0.62, 13.636], [4.974, 1.108, 15.829], [4.031, 5.967, 20.118], [4.83, 2.728, 14.494], [4.926, 5.726, 17.665], [7.254, 1.95, 17.067], [6.423, 0.058, 18.36], [4.35, 9.14, 14.981], [5.722, 7.631, 19.431], [0.616, 7.564, 15.163], [9.622, 7.97, 17.835], [2.821, 9.541, 10.148], [7.043, 5.886, 16.414], [1.668, 4.832, 20.192], [1.424, 1.078, 18.499]]}, "structure_after_r2SCAN": {"cell_angstrom": [10.5, 10.5, 29.0], "elements": "O Si O O O O O O Si Si O O O Si O O O Si O O Si O O O Si Si O Si Si Si Si O O O O O O Si Si O Si O Si O O O O O Si Si O O O Si O O O Si O O Si O Si O O Si Si O O O O O Hf O O O Hf O O O O O O O O O Hf O Hf O O O O O O O Hf O O O O O Hf O Hf O O O Hf O Hf Hf Hf O O O Hf O Hf Hf O O O Hf Hf O Hf O Hf O O Hf O O O Hf O Hf Hf Hf O Hf O O O O O La O O La O La O O La La O Li La Li O", "tags": "110000110001111101010001101100011000100010010101110001001001010101101000212111222211222212122122111221111212222212121111211221222122111112122111111111111111111111", "positions_angstrom": [[0.358, 4.283, 11.936], [0.8, 1.182, 9.333], [7.84, 9.416, 5.679], [8.157, 5.403, 7.468], [1.144, 0.239, 5.926], [3.814, 4.537, 5.666], [6.901, 8.645, 10.114], [6.822, 0.884, 9.709], [5.002, 1.686, 6.201], [2.759, 5.348, 6.629], [5.724, 2.92, 5.455], [5.224, 1.143, 12.582], [4.722, 10.035, 10.298], [4.806, 10.245, 11.975], [8.131, 4.549, 12.21], [6.665, 6.667, 11.932], [7.448, 3.324, 8.977], [9.505, 5.042, 11.469], [1.737, 1.59, 8.048], [2.008, 10.405, 14.332], [8.158, 5.497, 5.84], [0.932, 2.723, 5.728], [3.029, 6.828, 6.047], [9.273, 4.961, 9.855], [9.859, 8.152, 11.686], [9.995, 9.21, 8.731], [9.858, 8.427, 10.096], [1.525, 3.285, 11.395], [6.322, 9.556, 6.245], [4.019, 7.942, 6.663], [8.679, 4.283, 8.518], [5.018, 5.518, 10.058], [9.809, 6.564, 11.904], [1.177, 5.092, 6.528], [6.14, 9.698, 7.863], [0.122, 8.522, 5.683], [0.55, 8.904, 12.366], [4.744, 5.787, 8.525], [5.435, 4.437, 5.91], [9.903, 0.354, 8.781], [6.712, 5.22, 12.719], [5.652, 0.36, 5.584], [0.051, 3.935, 6.305], [5.397, 4.304, 12.242], [9.838, 3.474, 7.7], [5.073, 2.884, 10.06], [8.956, 8.503, 7.719], [3.368, 9.613, 12.4], [3.035, 9.121, 14.029], [6.22, 2.283, 9.101], [4.578, 7.365, 8.099], [5.369, 8.294, 5.831], [9.338, 4.465, 5.352], [6.977, 8.205, 11.689], [8.583, 6.984, 5.44], [2.973, 9.179, 6.572], [0.732, 2.61, 10.115], [1.333, 9.26, 6.529], [5.412, 1.902, 7.746], [2.926, 4.109, 11.032], [9.041, 8.372, 6.097], [5.984, 9.216, 12.467], [1.845, 1.586, 6.428], [8.414, 8.7, 12.251], [5.596, 4.886, 7.472], [4.534, 4.167, 10.873], [6.151, 9.919, 9.449], [3.397, 1.702, 6.018], [2.331, 7.717, 14.002], [3.217, 5.222, 8.211], [0.969, 8.95, 8.086], [6.674, 5.241, 5.211], [6.685, 7.589, 23.286], [6.729, 2.6, 19.46], [10.641, 5.851, 23.66], [1.782, 9.299, 16.815], [5.352, 9.62, 16.553], [6.986, 2.442, 14.698], [2.583, 9.347, 23.707], [5.388, 9.338, 23.656], [2.902, 4.091, 21.883], [0.182, 4.102, 21.696], [9.204, 9.304, 20.059], [8.829, 7.336, 15.366], [2.584, 5.841, 23.701], [8.158, 0.592, 21.896], [6.684, 0.59, 23.283], [7.83, 9.343, 23.713], [3.199, 6.032, 17.9], [0.188, 0.594, 21.7], [6.877, 5.303, 19.568], [10.634, 2.354, 23.65], [2.908, 0.592, 21.892], [3.964, 0.365, 18.058], [5.438, 7.584, 21.698], [8.16, 7.596, 21.902], [8.628, 8.991, 16.487], [6.825, 8.046, 17.1], [9.966, 9.957, 15.196], [5.431, 4.088, 21.69], [2.578, 2.346, 23.702], [2.194, 5.786, 16.303], [0.885, 0.426, 16.284], [1.147, 9.438, 19.811], [5.354, 0.772, 19.609], [0.19, 7.608, 21.707], [2.728, 4.129, 18.603], [8.154, 4.098, 21.89], [4.022, 5.841, 22.173], [7.825, 2.343, 23.702], [9.272, 5.846, 22.186], [1.434, 4.095, 23.28], [5.198, 4.122, 19.305], [5.437, 0.585, 21.695], [4.324, 9.441, 20.086], [5.387, 5.834, 23.652], [8.431, 4.07, 19.47], [8.4, 4.003, 17.521], [2.74, 9.282, 18.644], [10.501, 7.659, 19.554], [5.383, 2.342, 23.649], [4.974, 2.949, 17.512], [9.786, 1.09, 12.654], [1.44, 7.596, 23.29], [1.434, 0.595, 23.284], [7.195, 10.159, 15.603], [4.023, 9.342, 22.178], [7.83, 5.84, 23.711], [9.268, 2.347, 22.176], [9.472, 2.32, 20.009], [10.64, 9.354, 23.671], [4.018, 2.342, 22.172], [4.076, 2.331, 20.0], [2.206, 2.046, 16.036], [9.537, 5.807, 19.988], [1.022, 0.378, 12.542], [4.163, 8.095, 17.732], [6.68, 4.091, 23.278], [10.286, 0.482, 19.481], [9.276, 9.347, 22.19], [2.908, 7.594, 21.895], [3.056, 2.293, 17.792], [9.545, 0.362, 17.548], [1.872, 7.231, 18.889], [6.487, 5.336, 14.272], [2.003, 2.196, 12.469], [1.462, 0.192, 10.432], [7.752, 0.648, 13.552], [5.048, 0.984, 15.845], [4.2, 5.842, 20.038], [4.615, 2.534, 14.49], [5.176, 5.554, 17.663], [7.226, 1.898, 16.964], [6.514, -0.07, 18.262], [4.385, 9.1, 14.878], [5.939, 7.488, 19.366], [0.763, 7.292, 15.536], [9.829, 7.884, 17.726], [2.74, 9.367, 10.44], [7.267, 5.831, 16.322], [1.686, 4.152, 20.286], [1.433, 1.082, 18.38]]}, "run_times": ["melt and quench of 2 cells with the learned potential PET-MAD, 64 runs (162 atoms): 2,010 to 5,324 s each on 4 vCPUs (AMD EPYC, Intel Xeon).", "r²SCAN relaxation, 127 runs (162 atoms): 122 to 1,111 s each on 16 vCPUs (AMD EPYC, Intel Xeon).", "HSE06 single point, 4 runs (162 atoms): 418 to 564 s each on 16 vCPUs (AMD EPYC)."]}